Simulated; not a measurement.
{"formula": "Sc3Al", "space_group": "P6_3/mmc", "property": "orbital make-up of the electronic states", "method": {"name": "r²SCAN, with Löwdin's projections of the states", "program": "our DFT code", "known_error": "In our tests on 61 crystals, our DFT code and VASP agreed within 0.05 eV on a centre and 1 point on a share nine times in ten, but another choice of orbitals often changes a share by 10 to 60% of itself, and typically moves a centre by 0.1 eV, or by 0.3 for an early metal's d and 0.7 for a metal's p."}, "notes": ["Our DFT code projects the states on free atoms' orbitals, made orthogonal by Löwdin's method, and our own script averages over energy, so counts and shares are approximate.", "A shell's centre is the mean energy of the middle 80% of its filled states, over all its element's atoms, and its marks are the means around their 10% and 90% points. Its count includes its share of the bonds, so a formally empty shell has one too.", "Energies are from the Fermi level, and states are counted down to −17 eV. A shell may have gaps between its marks, so its centre is a mean and needn't be a level. Weight in a distant band can pull a mark far out, and the centre too.", "Densities of states are of both spins, and are converged to about 5%, except beside narrow peaks and in dips. Those at the Fermi level are averaged over about 0.1 eV, so beside a steep edge they take in its tail.", "The rest of the states lies in shells that aren't named, such as most elements' outer s, or in no orbital, as between the atoms. Most metals' empty p shells aren't projected on, so their neighbours' counts and shares take in part of that weight.", "The d shell of Sc is wide enough to take in part of the neighbours' states, so its weight in the filled states and at the Fermi level can be too high.", "The remaining notes are on the crystal's structure and ground state.", "r²SCAN can give a metal moments that are too large, or that the real one lacks, and can choose the wrong order."], "caution": "The crystal's structure or ground state is in some doubt; see the notes after the results.", "values": {"filled_shells": {"Sc 3d": {"electrons_per_atom": 1.9, "centre_eV": -1.13, "lower_mark_eV": -3.1, "upper_mark_eV": -0.2}, "Al 3p": {"electrons_per_atom": 2.8, "centre_eV": -1.86, "lower_mark_eV": -3.5, "upper_mark_eV": -0.7}}, "states_at_the_fermi_level_per_eV_per_atom": 0.84, "mean_states_per_eV_per_atom_in_ranges_from_the_fermi_level": {"−1.5 to 0 eV": 0.96, "−0.3 to 0 eV": 0.83, "0 to 0.3 eV": 0.91, "0 to 1.5 eV": 1.09}, "shares_at_the_fermi_level_percent": {"Sc 3d": 86, "Al 3p": 5, "the rest": 9}, "states_at_the_fermi_level_per_eV_per_atom_of_its_element": {"Sc 3d": 0.96, "Al 3p": 0.18}}, "structure": {"cell": {"a": 6.301, "c": 5.075}, "sites": [["Sc", "6h", 0.8287, 0.6574, 0.25], ["Al", "2c", "1/3", "2/3", 0.25]], "relaxed_in": "r²SCAN", "starting_structure": "a calculated one from the Materials Project"}, "ground_state": {"method": "r²SCAN", "program": "our DFT code", "energy_above_hull_meV_per_atom": 0, "magnetic_order": "ferromagnetic"}, "notes_on_the_results": {"notes": ["Within 1.5 eV of the Fermi level the density of states, per eV and atom and averaged over about 0.1 eV, is highest (1.66) at −1.10 eV. It stays above half of that from −1.33 to −0.88 eV. Within 1.5 eV of the Fermi level it is lowest (0.76) at +0.40 eV.", "The remaining notes are on the crystal's structure and ground state.", "Learned potentials relaxed some other structures of this formula and put them higher, and DFT didn't calculate them, so one may still be lower."]}, "run_times": {"this_property": ["Our DFT code, r²SCAN single point with density of states (8 atoms, 7×7×7 k-mesh, 1,872-point k-mesh for the density of states, spin-polarised): 26 s on 16 vCPUs (AMD EPYC)."]}}